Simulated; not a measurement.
{"formula": "TiNbIn", "space_group": "C2/m", "property": "electric field gradients and quadrupole couplings", "method": {"name": "r²SCAN", "program": "dft", "known_error": "In our tests on 74 crystals, 83 quadrupole couplings of various elements lay typically 10% from the measured ones, and within 25% four times in five, though small ones can be far off."}, "notes": ["The gradients are for atoms at rest. Vzz is the tensor's principal value of largest size. A coupling is the size of eQVzz/h, for the isotope's tabulated quadrupole moment Q (Stone, IAEA, INDC(NDS)-0833, 2021).", "Spin–orbit coupling is left out, which can move the gradients at and beside In. In our tests it moved some heavy elements' by next to nothing, and Bi's in Bi₂Se₃ by over half."], "caution": "Some of these results are doubtful; see the notes after them.", "structure": {"cell": {"a": 10.631, "b": 3.495, "c": 6.39, "beta": 107.44}, "sites": [["Ti", "4i", 0.0081, 0, 0.227], ["Nb", "4i", 0.3373, 0, 0.9264], ["In", "4i", 0.3381, 0, 0.409]], "relaxed_in": "r²SCAN", "starting_structure": "a calculated one from the Alexandria database"}, "values": {"sites": {"Ti": {"Vzz_1e21_V_per_m2": 1.12, "asymmetry": 0.73, "isotope": "49Ti", "quadrupole_coupling_size_MHz": 6.68, "highest_NQR_line_MHz": 1.35}, "Nb": {"Vzz_1e21_V_per_m2": 8.91, "asymmetry": 0.04, "isotope": "93Nb", "quadrupole_coupling_size_MHz": 68.9, "highest_NQR_line_MHz": 11.5}, "In": {"Vzz_1e21_V_per_m2": -12.8, "asymmetry": 0.08, "Vzz_axis": "at 42° to its shortest bond (to Nb)", "isotope": "115In", "quadrupole_coupling_size_MHz": 239, "highest_NQR_line_MHz": 39.8}}}, "ground_state": {"method": "r²SCAN", "program": "dft", "energy_above_hull_meV_per_atom": 39, "magnetic_order": "none"}, "notes_on_the_results": {"notes": ["By Löwdin's projections, In's p orbital along the axis of Vzz holds 0.94 electrons, and the two across it 0.75 each on average. These counts move charge from anions to cations, so they compare only between sites with like neighbours, and to about 0.03 electron. In our tests an imbalance of under 0.2 electron followed the gradient poorly.", "At Ti and Nb, a coarser mesh of k-points may change the gradient by up to a quarter, or by 0.04 × 10²¹ V/m² where it is small.", "The remaining notes are on the crystal's structure and ground state.", "The crystal lies 39 meV per atom above another structure of this formula, one built by analogy with a form of TiNbGa, in space group P6_3/mmc."]}, "run_times": {"this_property": ["r²SCAN single point with electric field gradients, 2 runs (6 atoms): 10 s (1,800 k-points) and 31 s (3,888 k-points) on 16 vCPUs (AMD EPYC).", "r²SCAN single point (6 atoms, 784 k-points): 30 s on 4 vCPUs (AMD EPYC).", "Together these used 13 vCPU-minutes."]}}